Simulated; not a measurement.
{"formula": "CsEuF3", "space_group": "Pm-3m", "property": "band gap", "method": {"name": "HSE06, without phonons or spin–orbit coupling", "program": "our DFT code", "known_error": "In our tests on three rock-salt chalcogenides of divalent europium, HSE06's gap was 1 to 1.5 eV narrower than the measured one, and we have no test on its other compounds."}, "notes": ["With divalent europium this gap depends on the code: VASP's is usually about 0.3 eV narrower than our DFT code's.", "HSE06 with spin–orbit coupling isn't set up here for magnets.", "The remaining notes are on the crystal's structure and ground state.", "r²SCAN can make the volume of a compound of divalent Eu 5% too small.", "r²SCAN can choose the wrong magnetic order in a metal."], "caution": "The crystal's structure or ground state is in some doubt; see the notes after the results.", "values": {"band_gap_eV": 1.79, "gap_type": "direct", "valence_top_at": "Γ", "conduction_bottom_at": "Γ", "least_direct_gap_eV": 1.79, "band_gap_with_spin_orbit_eV": null}, "structure": {"cell": {"a": 4.778}, "sites": [["Cs", "1a", 0, 0, 0], ["Eu", "1b", 0.5, 0.5, 0.5], ["F", "3c", 0, 0.5, 0.5]], "relaxed_in": "r²SCAN", "starting_structure": "a calculated one from the Materials Project"}, "ground_state": {"method": "r²SCAN", "program": "our DFT code", "energy_above_hull_meV_per_atom": 19, "band_gap_eV": 0.0, "magnetic_order": "ferromagnetic", "kind_of_order_is_decided_in_this_method": false}, "notes_on_the_results": {"notes": ["Both edges belong to the majority spin.", "The structure was relaxed as a metal's, since r²SCAN leaves it no gap.", "The remaining notes are on the crystal's structure and ground state.", "The magnetic order is undecided, since the lowest states are too close to rank with confidence.", "r²SCAN puts europium's filled 4f states too high, which often closes a gap, and then makes its magnetic order unreliable. In that functional the crystal's electrons nearly fill whole bands, so the real one may well be a semiconductor."]}, "run_times": {"this_property": ["Our DFT code, HSE06 single point with band energies (5 atoms, 128 k-points, bands at 1 k-point, spin-polarised): 29 s on 16 vCPUs (AMD EPYC)."]}}